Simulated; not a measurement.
{"formula": "NaAlO2", "space_group": "Pna2_1", "property": "Bader charges", "method": {"name": "r²SCAN, with Bader's analysis of the density", "program": "our DFT code", "known_error": "In our tests on over 100 crystals, our DFT code's and VASP's mean charges of an element differed by 0.01 e in the median, and by about 0.3 e at most, in perchlorates, where our DFT code's match a calculation with all the electrons."}, "notes": ["A Bader charge is not an oxidation state: in a salt it's usually smaller, and in an alloy it also counts how the atoms share the space.", "Our own script averages the atoms' charges, and gives any maximum of the density on a bond between two like atoms of a non-metal or metalloid to those atoms.", "The remaining notes are on the crystal's structure and ground state.", "The gap in r²SCAN is typically 20 to 30% too narrow, by our tests."], "values": {"mean_charges_e": {"Na": 0.87, "Al": 2.56, "O": -1.71}, "mean_basin_volumes_Å3": {"Na": 8.7, "Al": 3.5, "O": 18.4}}, "structure": {"cell": {"a": 5.388, "b": 7.007, "c": 5.202}, "sites": [["Na", "4a", 0.0674, 0.1227, 0], ["Al", "4a", 0.0621, 0.6259, 0.0174], ["O", "4a", 0.0333, 0.5785, 0.3487], ["O", "4a", 0.1229, 0.1728, 0.4454]], "relaxed_in": "r²SCAN", "starting_structure": "a calculated one from the Materials Project"}, "ground_state": {"method": "r²SCAN", "program": "our DFT code", "energy_above_hull_meV_per_atom": 0, "magnetic_order": "none"}, "run_times": {"this_property": ["Our DFT code, r²SCAN single point with Bader charges (16 atoms, 200 k-points): 26 s on 4 vCPUs (AMD EPYC)."]}}